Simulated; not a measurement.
{"formula": "RuAsS", "space_group": "P2_1/c", "property": "effective masses", "method": {"name": "r²SCAN without spin–orbit coupling or phonons, as the bare bands' conductivity masses, averaged over each edge's carriers at 300 K", "program": "The DFT code and BoltzTraP2 26.3.1", "known_error": "We have no test on the edges of a gap that may lie between d levels, whose masses depend strongly on the functional."}, "notes": ["A carrier's mass is the harmonic mean over directions.", "The distance to the next band is the least at one k-point, among the states within 0.1 eV of the edge.", "Coordinates of k are in the reciprocal axes of the conventional cell."], "caution": "Some of these results are doubtful; see the notes after them.", "structure": {"cell": {"a": 5.924, "b": 5.91, "c": 5.97, "beta": 111.15}, "sites": [["Ru", "4e", 0.216, 0.0052, 0.2036], ["As", "4e", 0.35, 0.6259, 0.1283], ["S", "4e", 0.1573, 0.126, 0.815]], "relaxed_in": "r²SCAN", "starting_structure": "a calculated one from the Materials Project"}, "values": {"electron_mass_mₑ": 1.5, "electron_masses_by_direction_mₑ": {"at 3° from [101]": 0.75, "at 2° from [10−1]": 2.4, "along b": 3.6}, "electron_density_of_states_mass_mₑ": 1.9, "effective_density_of_conduction_states_at_300_K_per_cm3": 6.4e+19, "conduction_bottom_at": "Γ", "distance_to_the_next_conduction_band_eV": 0.06, "hole_mass_mₑ": 1.2, "hole_masses_by_direction_mₑ": {"at 5° from a": 0.98, "along b": 1.0, "at 5° from the normal to the ab plane": 1.9}, "hole_density_of_states_mass_mₑ": 2.7, "effective_density_of_valence_states_at_300_K_per_cm3": 1.1e+20, "valence_top_at": "near k = (0.48, 0, −0.21)", "distance_to_the_next_valence_band_eV": 0.0}, "ground_state": {"method": "r²SCAN", "program": "dft", "energy_above_hull_meV_per_atom": 0, "magnetic_order": "none"}, "notes_on_the_results": {"notes": ["HSE06 puts the valence top at zone-boundary point k = (0.5, 0.5, −0.5), so the holes' masses may differ from these.", "The remaining notes are on the crystal's structure and ground state.", "At its size, the gap in r²SCAN is typically 20 to 40% too narrow, by our tests, and can be under half the real one."]}, "run_times": {"this_property": ["r²SCAN single point with band energies, 5 runs (12 atoms, 48 k-points): from 5 s (bands at 90 k-points) to 14 s (bands at 320 k-points) on 16 vCPUs (AMD EPYC), summing to 55 s.", "r²SCAN single point with band energies (12 atoms, 48 k-points, bands at 1 k-point): 9 s on 4 vCPUs (AMD EPYC).", "BoltzTraP2, band interpolation and Boltzmann transport (12 atoms, 6 bands, 594 irreducible k-points): 7 s on 4 vCPUs (AMD EPYC).", "Together these used 16 vCPU-minutes."]}}